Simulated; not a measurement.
{"formula": "CsLi3Sr4Cl12", "space_group": "Im-3", "property": "effective masses", "method": {"name": "r²SCAN+rVV10 without spin–orbit coupling or phonons, as the bare bands' conductivity masses, averaged over each edge's carriers at 300 K", "program": "The DFT code and BoltzTraP2 26.3.1", "known_error": "We have no test on bands as narrow as its holes', whose masses depend strongly on the functional, and whose real carriers often hop as small polarons, while in our tests the electrons' masses of 12 semiconductors were 8% off HSE06's."}, "notes": ["The distance to the next band is the least at one k-point, among the states within 0.1 eV of the edge.", "The remaining notes are on the crystal's structure and ground state.", "The gap of a halide in r²SCAN+rVV10 is typically 25 to 35% too narrow, by our tests."], "structure": {"cell": {"a": 10.422}, "sites": [["Cs", "2a", 0, 0, 0], ["Li", "6b", 0, 0.5, 0.5], ["Sr", "8c", 0.25, 0.25, 0.25], ["Cl", "24g", 0, 0.1635, 0.3235]], "relaxed_in": "r²SCAN+rVV10", "starting_structure": "a calculated one from the Alexandria database"}, "values": {"electron_mass_mₑ": 0.43, "electron_density_of_states_mass_mₑ": 0.43, "effective_density_of_conduction_states_at_300_K_per_cm3": 7e+18, "conduction_bottom_at": "Γ", "distance_to_the_next_conduction_band_eV": 0.86, "hole_mass_mₑ": 5.6, "hole_density_of_states_mass_mₑ": 9.3, "effective_density_of_valence_states_at_300_K_per_cm3": 7.1e+20, "valence_top_at": "H", "distance_to_the_next_valence_band_eV": 0.0}, "ground_state": {"method": "r²SCAN+rVV10", "program": "dft", "energy_above_hull_meV_per_atom": 93, "magnetic_order": "none"}, "notes_on_the_results": {"notes": ["Three bands meet at the valence top, to within 5 meV."]}, "run_times": {"this_property": ["r²SCAN+rVV10 single point with band energies, 5 runs (20 atoms, 3×3×3 k-mesh): from 6 s (bands at 11 k-points) to 40 s (bands at 320 k-points) on 16 vCPUs, summing to 1.9 min.", "BoltzTraP2, band interpolation and Boltzmann transport (20 atoms, 12 bands, 113 irreducible k-points): 4 s on 4 vCPUs (AMD EPYC).", "Together these used 30 vCPU-minutes."]}}